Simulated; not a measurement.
{"formula": "TaON", "space_group": "P2_1/c", "property": "self-trapping of a carrier as a small polaron", "of": {"carrier": "hole"}, "method": {"name": "r²SCAN supercell at one k-point, searched from several distortions in PBEsol, with the carrier's self-interaction avoided by taking its energy from an orbital of the distorted, neutral cell and its forces from a run with a twentieth of it, and corrected for the cell's size", "program": "VASP 6.6.1, with our DFT code for the permittivities, and pydefect 0.10.1 for the correction", "known_error": "In 34 cases in oxides and halides, of which only three were free holes, it agreed with measurement on whether a carrier traps itself."}, "notes": ["The values leave out spin–orbit coupling.", "The remaining notes are on the crystal's structure and ground state.", "The gap in r²SCAN is typically 20 to 30% too narrow, by our tests."], "caution": "Some of these results are doubtful; see the notes after them.", "structure": {"cell": {"a": 4.972, "b": 5.035, "c": 5.186, "beta": 99.64}, "sites": [["Ta", "4e", 0.207, 0.0453, 0.2839], ["O", "4e", 0.4378, 0.1742, 0.653], ["N", "4e", 0.0557, 0.744, 0.5211]], "relaxed_in": "r²SCAN", "starting_structure": "a measured one from the Crystallography Open Database"}, "values": {"trapping_energy_eV": null}, "ground_state": {"method": "r²SCAN", "program": "our DFT code", "energy_above_hull_meV_per_atom": 0, "magnetic_order": "none"}, "notes_on_the_results": {"notes": ["The supercell has 96 atoms, and its images lie 10.4 Å apart. In that cell, at one mean-value k-point, away from Γ, VASP relaxed four starting distortions with PBEsol, and then with r²SCAN the two lowest that stayed localised. In r²SCAN, at that k-point, the undistorted cell's highest filled orbital is 61% on N, 20% on Ta and 19% on O, counting only what lies within spheres about the atoms. The hole's level is the energy of the highest filled orbital of the distorted, neutral cell.", "The numbers below aren't settled, and the hole may not be trapped at all, since it is spread over many atoms, and bound only by the correction for the cell's size.", "The hole may trap itself, but gains only 0.07 eV over a free one at the valence-band top, which is within this method's error. Its level lies 0.72 eV above that edge, and the distortion costs 0.65 eV of that. In this small cell the hole is on the verge of spreading out, so these numbers are for the lowest-energy structure in which it stayed localised. The true polaron may be a little wider, with a slightly different energy, and its level's depth is less certain than usual.", "21% of its orbital is on one N, with 28% in all on three more N, up to 5.1 Å away. The first N's 4 bonds to Ta, of 2.05 to 2.16 Å, lengthen by between 0.00 and 0.17 Å.", "These energies already include pydefect's correction for the cell's small size, mostly for the ions' polarisation beyond it. It lowers the hole's energy by 0.18 eV and deepens its level by 0.34 eV, but those parts depend on the supercell, and only the totals belong to the crystal. The correction uses a high-frequency permittivity of 7.1 to 8.7 by axis, and a static permittivity of 19 to 33 by axis.", "Other starting structures left the hole on a single N (one with 4 Ta neighbours) but with another distortion, 0.14 eV higher. Starting from a distortion around O didn't leave the hole there in PBEsol.", "Hopping barrier: not settled, since at a hop's midpoint the carrier spreads too far for this cell to show whether it is still bound.", "The remaining notes are on the crystal's structure and ground state.", "Only estimates put some other structures of this formula higher, so one may still be lower. They rest partly on a stored DFT result in ABINIT's r²SCAN, shifted by a fit to the scale of our DFT code's r²SCAN, and partly on a structure that a learned potential relaxed, and DFT didn't."]}, "run_times": {"this_property": ["Our DFT code, r²SCAN single point (12 atoms, 80 k-points): 8 s on 4 vCPUs (AMD EPYC).", "Our DFT code, r²SCAN DFPT Γ-point phonons, permittivity and Born charges with their ground state (12 atoms, 120 k-points, further k-points of its own for the field's response): 18 s on 16 vCPUs (AMD EPYC).", "pydefect, finite-size charge corrections, 5 runs: 2 to 5 s each on 4 vCPUs, summing to 18 s."]}}